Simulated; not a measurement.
{"formula": "Ca3Ga2", "space_group": "Immm", "property": "orbital make-up of the electronic states", "method": {"name": "r²SCAN, with Löwdin's projections of the states", "program": "our DFT code", "known_error": "In our tests on 61 crystals, our DFT code and VASP agreed within 0.05 eV on a centre and 1 point on a share nine times in ten, but another choice of orbitals often changes a share by 10 to 60% of itself, and typically moves a centre by 0.1 eV, or by 0.3 for an early metal's d and 0.7 for a metal's p."}, "notes": ["Our DFT code projects the states on free atoms' orbitals, made orthogonal by Löwdin's method, and our own script averages over energy, so counts and shares are approximate.", "A shell's centre is the mean energy of the middle 80% of its filled states, over all its element's atoms, and its marks are the means around their 10% and 90% points. Its count includes its share of the bonds, so a formally empty shell has one too.", "Energies are from the Fermi level, and states are counted down to −17 eV. A shell may have gaps between its marks, so its centre is a mean and needn't be a level. Weight in a distant band can pull a mark far out, and the centre too.", "Densities of states are of both spins, and are converged to about 5%, except beside narrow peaks and in dips. Those at the Fermi level are averaged over about 0.1 eV, so beside a steep edge they take in its tail.", "The rest of the states lies in shells that aren't named, such as most elements' outer s, or in no orbital, as between the atoms. Most metals' empty p shells aren't projected on, so their neighbours' counts and shares take in part of that weight.", "The empty d shell of Ca is projected on for the shares, and not for the counts.", "The d shell of Ca is wide enough to take in part of the neighbours' states, so its weight at the Fermi level can be too high."], "caution": "The crystal's structure or ground state is in some doubt; see the notes after the results.", "structure": {"cell": {"a": 4.951, "b": 6.795, "c": 8.055}, "sites": [["Ca", "2a", 0, 0, 0], ["Ca", "4j", 0.5, 0, 0.2919], ["Ga", "4h", 0, 0.1847, 0.5]], "relaxed_in": "r²SCAN", "starting_structure": "a calculated one from the Alexandria database"}, "values": {"filled_shells": {"Ga 4s": {"electrons_per_atom": 1.5, "centre_eV": -5.94, "lower_mark_eV": -7.4, "upper_mark_eV": -3.1}, "Ga 4p": {"electrons_per_atom": 3.2, "centre_eV": -1.43, "lower_mark_eV": -3.9, "upper_mark_eV": -0.4}}, "states_at_the_fermi_level_per_eV_per_atom": 0.43, "mean_states_per_eV_per_atom_in_ranges_from_the_fermi_level": {"−1.5 to 0 eV": 0.66, "−0.3 to 0 eV": 0.47, "0 to 0.3 eV": 0.45, "0 to 1.5 eV": 0.58}, "shares_at_the_fermi_level_percent": {"Ca 3d": 46, "Ga 4p": 45, "Ga 4s": 1, "the rest": 8}, "states_at_the_fermi_level_per_eV_per_atom_of_its_element": {"Ca 3d": 0.33, "Ga 4s": 0.014, "Ga 4p": 0.49}}, "ground_state": {"method": "r²SCAN", "program": "our DFT code", "energy_above_hull_meV_per_atom": 21, "magnetic_order": "none"}, "notes_on_the_results": {"notes": ["Within 1.5 eV of the Fermi level the density of states, per eV and atom and averaged over about 0.1 eV, is highest (1.04) at +1.10 eV. It stays above half of that from +0.83 to +1.33 eV. Within 1.5 eV of the Fermi level it is lowest (0.35) at +0.70 eV.", "The remaining notes are on the crystal's structure and ground state.", "Another structure of this formula, one built by analogy with a form of Eu₃Ga₂, in space group C2/c, lies 12 meV per atom below the crystal."]}, "run_times": {"this_property": ["Our DFT code, r²SCAN single point with density of states, 2 runs (5 atoms, 9×9×9 k-mesh, 16×16×16 k-mesh for the density of states): 17 to 18 s each on 16 vCPUs (AMD EPYC).", "Of these, the runs added for the analysis of the shells (methods run: r²SCAN) used 4.5 vCPU-minutes.", "Of these, the runs added for the analysis of the Fermi level (methods run: r²SCAN) used 4.8 vCPU-minutes.", "A calculation may also rest on runs that weren't added for it."]}}